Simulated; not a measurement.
{"formula": "Ca2Zn3Al4Sn", "space_group": "P-4m2", "property": "plasma frequency and Fermi velocity", "method": {"name": "r²SCAN", "program": "The DFT code and BoltzTraP2 26.3.1", "known_error": "In our tests on 28 metals, its plasma frequencies missed the measured ones by 13% in the median and were mostly too high, most of all in the magnets Fe and FeSn, at 1.7 and 2.6 times the measured."}, "notes": ["BoltzTraP2 interpolated the bands from 654 irreducible k-points. The sums over the Fermi surface are at 300 K, without spin–orbit coupling. The plasma frequency is Drude's, unscreened. All electrons are taken to have one mean free path λ, which isn't calculated. Correlations that make electrons heavier are left out."], "structure": {"cell": {"a": 4.229, "c": 11.383}, "sites": [["Ca", "2g", 0, 0.5, 0.2637], ["Zn", "1a", 0, 0, 0], ["Zn", "2g", 0, 0.5, 0.6331], ["Al", "1c", 0.5, 0.5, 0.5], ["Al", "1d", 0, 0, 0.5], ["Al", "2g", 0, 0.5, 0.85], ["Sn", "1b", 0.5, 0.5, 0]], "relaxed_in": "r²SCAN", "starting_structure": "a calculated one from the Alexandria database"}, "values": {"plasma_frequency_eV": 4.69, "rms_fermi_velocity_1e5_m_per_s": 9.1, "resistivity_times_mean_free_path_1e-16_ohm_m2": 21.8, "lowest_plasma_frequency_eV": 2.03, "highest_plasma_frequency_eV": 5.56, "resistivity_times_mean_free_path_along_best_axis_1e-16_ohm_m2": 15.8, "resistivity_times_mean_free_path_along_worst_axis_1e-16_ohm_m2": 95.1}, "ground_state": {"method": "r²SCAN", "program": "dft", "energy_above_hull_meV_per_atom": 63, "magnetic_order": "none"}, "notes_on_the_results": {"notes": ["The plasma frequency is 5.56 eV in the ab plane and 2.03 along c, with a root mean square of 4.69. On their own k-mesh, these sums have 0.21 states per eV and atom at the Fermi level.", "The resistivity times λ is 15.8 × 10⁻¹⁶ Ω m² in the ab plane and 95.1 along c, with a harmonic mean of 21.8."]}, "run_times": {"this_property": ["r²SCAN single point with band energies (10 atoms, 256 k-points, bands at 50 k-points): 17 s on 4 vCPUs (AMD EPYC).", "r²SCAN single point with band energies, 6 runs (10 atoms, 256 k-points): from 11 s (bands at 105 k-points) to 22 s (bands at 654 k-points) on 16 vCPUs (AMD EPYC), summing to 99 s.", "BoltzTraP2, band interpolation and Boltzmann transport, 4 runs (10 atoms): from 6 s (4 bands, 50 irreducible k-points) to 10 s (6 bands, 654 irreducible k-points) on 4 vCPUs (Intel Xeon), summing to 31 s.", "Together these used 30 vCPU-minutes."]}}